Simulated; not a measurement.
{"material": "Li2CuSn2", "space_group": "I4_1/amd (141)", "method": "Plane-wave PAW DFT in our DFT code, on a perfect, fully ordered crystal, which may really be disordered, or stable only at another pressure or temperature. The main method, r²SCAN, relaxed it at 0 K within its space group, and searched its primitive cell for a lower electronic or magnetic state. Its Fermi surface is in r²SCAN, PBEsol, LAK (the meta-GGA of Lebeda, Aschebrock and Kümmel), HSE06 and r²SCAN with spin–orbit coupling, all from that structure and any moments, with no further search. Spin–orbit coupling is left out unless it's named. The interpolated bands were cut into sheets at a row of energies, for a thermal mean at 295 K, and Chambers's formula was summed over the electrons' semiclassical orbits on them, without magnetic breakdown. Except in any section on phonons, the scattering isn't calculated. Every state is assumed to have either the same mean free path λ or the same relaxation time, whose size then cancels from the weak-field Hall coefficient. In PBEsol and r²SCAN with spin–orbit coupling the sheets are the program's coarser ones, since the run with the usual ones failed. The Hall tensors for assumed scattering in PBEsol and r²SCAN with spin–orbit coupling, at 295 K, and any bands' parts of them, come instead from further runs, in which our own code summed the weak-field limit of Chambers's formula over the sheets' triangles, with no orbits. Those sheets were cut at the usual accuracy, though in PBEsol and r²SCAN with spin–orbit coupling without the program's optional refinement.", "definitions": "The Hall tensor R is that of E = (R B) × J, and is negative for electrons. Its mean is a third of its trace. The Hall density is 1/|eR|, from that mean, and counts the carriers only for a single round pocket. ρλ is the resistivity times an equal path, and its mean is that of the mean conductivity. The Hall mobility is the size of the mean R over the mean resistivity, so in an anisotropic metal it mixes directions. It's left out where the anisotropy is extreme, or puts it above the mobility for every choice of axes. The ballistic conductance is per area of the named plane. x lies along a, y in the plane of a and b, and z at right angles to both.", "tests": "Our tests, as shares of a Hall tensor's largest component (or of 0.5e-10 m³/C, if that is more), for assumed scattering: in the main method, finer meshes and sheets moved about 4,000 metals' tensors at 0 K by a median 0.3%, about one in 100 by over 10%, and the worst by 56%. Our own sum over the triangles stands in for the orbits where the usual sheets failed, where ρλ differs over tenfold between directions, or where the tensors at 0 and 295 K lie very far apart. In PBEsol, VASP with BoltzTraP2 repeated 131 cells of up to 8 atoms within a median 2.5% for equal paths and 5% for equal times, though a tenth were over about 20% off, and the worst 73%. The finer settings moved the mean transverse magnetoresistance at 100 T nm by a median 0.3% of itself and up to 20%, where it's over 0.001%. HSE06's k-mesh is twice as coarse as the others', and neither it nor the phonons' meshes were tested.", "lab_check": "Our Hall coefficients missed their lab check, which was fixed beforehand for equal paths. In 15 nonmagnetic compounds at room temperature, two of them silicides and none an aluminide, the main method's differed from the measured ones by a median 59%, with one sign wrong, and 5 of 14 elements' signs were wrong too. For equal times the compounds' differed by 57%, with no sign wrong. With the phonons' own scattering they differed by 39%, with no sign wrong, in the 14 that gave a value. Most of the measurements are of films or were read off figures, and three doubtful ones were left out. Other studies of three of our worst misses, which we looked for only afterwards, differ from those used by up to tenfold and lie nearer to ours, so these figures may overstate our errors up to twofold.", "series": ["Crystals in I4_1/amd with 4 Li, 4 Sn and 2 X in the primitive cell: Hall coefficients"], "doubts": ["Some of these results are doubtful; see the notes after them."], "with_the_phonons'_scattering": "Its phonons weren't calculated, so its stability is unchecked too.", "Hall_coefficient_at_295_K_for_assumed_scattering_1e-10_m3_C": {"r²SCAN": {"equal_mean_free_paths": {"field along a": 6.4, "field along c": 2.27, "mean": 5.02}, "equal_relaxation_times": {"field along a": 3.84, "field along c": 1.98, "mean": 3.22}}, "PBEsol": {"equal_mean_free_paths": {"field along a": 6.39, "field along c": 2.04, "mean": 4.94}, "equal_relaxation_times": {"field along a": 4.23, "field along c": 1.81, "mean": 3.42}}, "LAK": {"equal_mean_free_paths": {"field along a": 6.25, "field along c": 2.33, "mean": 4.95}, "equal_relaxation_times": {"field along a": 3.7, "field along c": 1.94, "mean": 3.11}}, "HSE06": {"equal_mean_free_paths": {"field along a": 6.84, "field along c": 2.71, "mean": 5.47}, "equal_relaxation_times": {"field along a": 4.1, "field along c": 2.38, "mean": 3.53}}, "r²SCAN with spin–orbit coupling": {"equal_mean_free_paths": {"field along a": 6.31, "field along c": 2.05, "mean": 4.89}, "equal_relaxation_times": {"field along a": 3.31, "field along c": 1.33, "mean": 2.65}}}, "its_mean_for_equal_paths": {"sign": "All 5 methods with a value have it positive, though they share that assumption.", "range_across_methods_1e-10_m3_C": 0.58, "as_percent_of_their_mean_size": 11.0}, "from_that_mean": {"r²SCAN": {"sign": "as of holes", "Hall_density_1e22_per_cm3": 1.24, "Hall_density_per_atom": 0.234, "Hall_mobility_for_each_nm_of_path_cm2_V_s": 2.97}, "PBEsol": {"sign": "as of holes", "Hall_density_1e22_per_cm3": 1.26, "Hall_density_per_atom": 0.238, "Hall_mobility_for_each_nm_of_path_cm2_V_s": 2.93}, "LAK": {"sign": "as of holes", "Hall_density_1e22_per_cm3": 1.26, "Hall_density_per_atom": 0.238, "Hall_mobility_for_each_nm_of_path_cm2_V_s": 2.96}, "HSE06": {"sign": "as of holes", "Hall_density_1e22_per_cm3": 1.14, "Hall_density_per_atom": 0.215, "Hall_mobility_for_each_nm_of_path_cm2_V_s": 3.07}, "r²SCAN with spin–orbit coupling": {"sign": "as of holes", "Hall_density_1e22_per_cm3": 1.28, "Hall_density_per_atom": 0.24, "Hall_mobility_for_each_nm_of_path_cm2_V_s": 2.77}}, "by_band_in_r²SCAN_for_equal_paths": {"about": "The bands near the Fermi level, upwards in energy, but for those with next to no part. Two that a screw axis sticks together on a face of the zone count as one.", "bands": [{"percent_of_the_conductivity": 3.7, "part_of_the_mean_Hall_coefficient_1e-10_m3_C": 1.42}, {"percent_of_the_conductivity": 32.2, "part_of_the_mean_Hall_coefficient_1e-10_m3_C": 4.13}, {"percent_of_the_conductivity": 35.8, "part_of_the_mean_Hall_coefficient_1e-10_m3_C": 0.149}, {"percent_of_the_conductivity": 28.3, "part_of_the_mean_Hall_coefficient_1e-10_m3_C": -0.672}]}, "magnetoresistance": {"about": "The rise of the resistivity in a field, in % and to no finer than 0.001, for equal paths. It depends only on the field times the path. A mean is over fields and currents along x, y and z. These values have no lab check.", "transverse_mean": {"r²SCAN": {"100 T nm": 2.5, "1000 T nm": 50.0}, "PBEsol": {"100 T nm": 2.5, "1000 T nm": 51.0}, "LAK": {"100 T nm": 2.4, "1000 T nm": 49.0}, "HSE06": {"100 T nm": 2.2, "1000 T nm": 48.0}, "r²SCAN with spin–orbit coupling": {"100 T nm": 2.0, "1000 T nm": 46.0}}, "longitudinal_mean": {"r²SCAN": {"100 T nm": 1.0, "1000 T nm": 19.0}, "PBEsol": {"100 T nm": 1.1, "1000 T nm": 20.0}, "LAK": {"100 T nm": 1.1, "1000 T nm": 19.0}, "HSE06": {"100 T nm": 0.92, "1000 T nm": 18.0}, "r²SCAN with spin–orbit coupling": {"100 T nm": 0.83, "1000 T nm": 17.0}}, "in_r²SCAN_at_100_T_nm": {"field along x": {"current along x": 0.96, "current along y": 2.4, "current along z": 3.6}, "field along y": {"current along x": 2.4, "current along y": 0.96, "current along z": 3.6}, "field along z": {"current along x": 1.4, "current along y": 1.4, "current along z": 1.2}}}, "Fermi_surface": {"r²SCAN": {"rho_lambda_1e-16_ohm_m2": {"along a": 15.8, "along c": 19.6, "mean": 16.9}, "mean_speed_1e5_m_s": 8.92, "ballistic_conductance_1e15_S_m2": {"(001)": 0.389, "(100)": 0.455, "(110)": 0.459, "(101)": 0.456, "(111)": 0.459}}, "PBEsol": {"rho_lambda_1e-16_ohm_m2": {"along a": 15.8, "along c": 19.2, "mean": 16.8}, "mean_speed_1e5_m_s": 8.6, "ballistic_conductance_1e15_S_m2": {"(001)": 0.397, "(100)": 0.454, "(110)": 0.461, "(101)": 0.455, "(111)": 0.461}}, "LAK": {"rho_lambda_1e-16_ohm_m2": {"along a": 15.6, "along c": 19.4, "mean": 16.7}, "mean_speed_1e5_m_s": 9.15, "ballistic_conductance_1e15_S_m2": {"(001)": 0.392, "(100)": 0.46, "(110)": 0.463, "(101)": 0.461, "(111)": 0.463}}, "HSE06": {"rho_lambda_1e-16_ohm_m2": {"along a": 16.4, "along c": 21.5, "mean": 17.8}, "mean_speed_1e5_m_s": 9.8, "ballistic_conductance_1e15_S_m2": {"(001)": 0.359, "(100)": 0.44, "(110)": 0.438, "(101)": 0.44, "(111)": 0.438}}, "r²SCAN with spin–orbit coupling": {"rho_lambda_1e-16_ohm_m2": {"along a": 16.6, "along c": 20.4, "mean": 17.7}, "mean_speed_1e5_m_s": 8.64, "ballistic_conductance_1e15_S_m2": {"(001)": 0.368, "(100)": 0.431, "(110)": 0.436, "(101)": 0.433, "(111)": 0.437}}}, "at_0_K": {"Hall_coefficient_1e-10_m3_C": {"r²SCAN": {"equal_mean_free_paths": {"field along a": 6.64, "field along c": 2.51, "mean": 5.26}, "equal_relaxation_times": {"field along a": 3.9, "field along c": 2.09, "mean": 3.3}}}, "largest_change_of_a_component_with_finer_meshes_and_sheets_in_r²SCAN": {"equal_mean_free_paths": {"1e-10_m3_C": 0.013, "percent_of_the_largest_component": 0.2}, "equal_relaxation_times": {"1e-10_m3_C": 0.011, "percent_of_the_largest_component": 0.3}}}, "copper_calculated_likewise": {"Hall_coefficient_at_295_K_1e-10_m3_C": {"with_the_phonons'_scattering": {"r²SCAN": -0.399, "PBEsol": -0.389, "RPBE": -0.477}, "equal_mean_free_paths": {"r²SCAN": -0.357, "PBEsol": -0.358, "LAK": -0.35, "HSE06": -0.375}, "equal_relaxation_times": {"r²SCAN": -0.452, "PBEsol": -0.453, "LAK": -0.444, "HSE06": -0.472}}, "transverse_magnetoresistance_at_100_T_nm_percent": {"r²SCAN": 0.027, "PBEsol": 0.027, "LAK": 0.027, "HSE06": 0.028}}, "structure_in_r²SCAN": {"conventional_cell": {"lengths_A": [4.4196, 4.4196, 19.2827], "angles_deg": [90.0, 90.0, 90.0]}, "primitive_vectors_A": [[-2.2098, 2.2098, 9.6414], [2.2098, -2.2098, 9.6414], [2.2098, 2.2098, -9.6414]], "fractional_sites": [["Li", 0.1738, 0.1738, 0.0], ["Li", 0.9238, 0.4238, 0.5], ["Li", 0.5762, 0.0762, 0.5], ["Li", 0.8262, 0.8262, 0.0], ["Cu", 0.75, 0.25, 0.5], ["Cu", 0.0, 0.0, 0.0], ["Sn", 0.3233, 0.3233, 0.0], ["Sn", 0.0733, 0.5733, 0.5], ["Sn", 0.4267, 0.9267, 0.5], ["Sn", 0.6767, 0.6767, 0.0]]}, "notes_on_the_results": {"doubts": ["In HSE06 the program warned of a possible lower state, with a gap or unpaired spins, though true metals can get that warning too. None was searched for."]}, "run_times": ["r²SCAN relaxation of the crystal, with a search for lower electronic states, in our DFT code (10 atoms): 375 s on 32 vCPUs (AMD EPYC).", "r²SCAN Fermi sheets at 295 K, with their orbits in a magnetic field, in our DFT code (10 atoms): 709 s on 16 vCPUs (Intel Xeon).", "r²SCAN Fermi sheets at 0 K, with their orbits in a magnetic field, in our DFT code, 2 runs (10 atoms): 39 to 85 s each on 16 vCPUs (AMD EPYC).", "PBEsol Fermi sheets at 295 K, with their orbits in a magnetic field, in our DFT code, in which at least one calculation stopped for want of memory: 68 s on 16 vCPUs (AMD EPYC).", "PBEsol Fermi sheets at 295 K, with their orbits in a magnetic field, in our DFT code (10 atoms): 107 s on 16 vCPUs (Intel Xeon).", "LAK Fermi sheets at 295 K, with their orbits in a magnetic field, in our DFT code (10 atoms): 281 s on 16 vCPUs (AMD EPYC).", "HSE06 Fermi sheets at 295 K, with their orbits in a magnetic field, in our DFT code (10 atoms): 476 s on 16 vCPUs (AMD EPYC).", "r²SCAN with spin–orbit coupling Fermi sheets at 295 K, with their orbits in a magnetic field, in our DFT code, in which at least one calculation stopped for want of memory: 243 s on 16 vCPUs (Intel Xeon).", "r²SCAN with spin–orbit coupling Fermi sheets at 295 K, with their orbits in a magnetic field, in our DFT code (10 atoms): 110 s on 16 vCPUs (AMD EPYC).", "PBEsol Fermi sheets at 295 K, for the sum over their triangles, in our DFT code (10 atoms): 30 s on 16 vCPUs (AMD EPYC).", "r²SCAN with spin–orbit coupling Fermi sheets at 295 K, for the sum over their triangles, in our DFT code (10 atoms): 113 s on 16 vCPUs (AMD EPYC)."]}